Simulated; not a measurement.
{"step": "Ni(acac)2* + H* → Ni(acac)* + Hacac*", "abbreviations": {"Hacac": "acetylacetone (enol), C5H8O2", "acac": "acetylacetonate, C5H7O2"}, "face": "NiAl(100)", "about": "Part of a network of reactions for the thermal atomic layer deposition of NiAl on itself. The slab was cut from the crystal at rev-vdW-DF2's lattice (a = 2.881 Å), and is 8.6 Å thick, with its lowest 57% of atoms held and Al outermost. In rev-vdW-DF2 its surface energy is 26% above that of the lowest face that was tried, (110), at chemical potentials midway between those of the film's equilibria with its two neighbouring solids. In rev-vdW-DF2's tests of this slab with Cl, CO and an adatom, a finer k-mesh than the energies' moved an energy of adsorption by up to 0.02 eV (1.4%), a wider cell (where the site was the same) by 0.007 eV (0.4%), and more held layers by 0.03 eV (1.9%), where the percentages are of those energies' mean size.", "method": "Plane-wave PAW DFT in our DFT code. rev-vdW-DF2 made the structures and vibrations, from starts that learned potentials proposed, and r²SCAN+rVV10, optB88-vdW and RPBE are single points on those structures. optB88-vdW is close kin to rev-vdW-DF2, so their agreement shows little, and RPBE has no dispersion, so it binds large fragments too weakly. A star marks what is adsorbed. Each fragment is alone in its cell on a clean face, where a film that grows is crowded and rough. Energies are electronic, with no zero-point energy unless they say so. The slab is Al72Ni54, with its lowest 72 atoms held, in a cell of 1.49 nm² by 27.5 Å, with a dipole correction. Its k-mesh is 2×2 shifted for structures and 3×3 shifted for energies, which are extrapolated from a Gaussian smearing of 0.2 eV. Each energy had a search for lower electronic states. rev-vdW-DF2's also tested for a magnet, and the other methods have spin only where it found one. Wavenumbers are with the slab held still, so by the reduced mass the stretch of a bond to one of its atoms is too low, by up to about half where that atom is much the lighter. Reactants and products are each at their lowest found, and apart, from runs that aren't among those timed here. For a metal complex that any cycle doses, a whole silane, H2, O2, O3 and N2O, that is only among the forms in which it lands from the gas. Atoms count as bonded within 1.22 times the sum of their covalent radii plus 0.1 Å, and hollows of different stacking aren't told apart.", "search": "The learned potential PET-MAD began 64 scans, and refined the lowest. Another learned potential climbed from 32 copies of the lowest tops. A second search began from a low pose of Ni(acac)2* that DFT had relaxed. DFT tried 1 of the lowest paths, and a lower one may exist. Moves between sites and conformers are taken to be faster than the step. One calculator jumped between all these structures, which is the likely cause of any warning on its trajectory's energy.", "known_errors": ["Against 15 barriers of small molecules on Ru, Rh, Ir and NiAl, derived from measurements (three are those of functionals that match molecular beams, one of them RPBE), the mean absolute error was 0.41 eV (46% of the mean size) in rev-vdW-DF2, 0.50 (55%) in r²SCAN+rVV10, 0.35 (39%) in optB88-vdW and 0.16 (18%) in RPBE. On average rev-vdW-DF2 put the 7 from the gas 0.56 eV (77%) too low, the 5 splittings on the surface 0.29 eV (31%) too low and the 3 recombinations 0.28 eV (22%) too high. In rev-vdW-DF2, 29 differences between them of over 0.2 eV (0.87 on average) were 58% off, and 86% had the right sign. So rev-vdW-DF2 missed our pass mark (0.2 eV and 25%, with differences under 50% off and 85% right in sign). RPBE met it. Trends between faces are barely tested. No measured case had a halogen, a precursor or a large ligand, or was on Mo or a silicide.", "In all 26 whole reactions that were checked against tabulated enthalpies (of metal halides, carbonyls and RuO₄), all four methods put the way from the gaseous precursor to the film too far uphill, by a mean 1.6 to 1.9 eV a molecule (47% to 57% of the mean size). Their spread doesn't show this error, and how it's shared among the steps is unknown.", "A random 162 steps were searched again on PET-MAD alone, about three times as hard and from another seed. In rev-vdW-DF2 its top was over 0.1 eV lower (about 14% of a typical barrier) in 24, and that much higher in 11. Only 10 of the lower ones were converged saddles that lead to the products, and those were at most 0.5 eV lower.", "As a test of the program alone, VASP made r²SCAN+rVV10 single points on the same structures for 1099 steps of smaller fragments without spin. Its barriers differed from our DFT code's by a mean 0.004 eV (0.6% of their mean size), and by at most 0.03."], "outcome": "On the lowest proposed path DFT couldn't converge this step's saddle, so the barrier is only an estimate, which may be too high or too low. The top is no stationary point: DFT relaxed it with its reacting coordinates held where PET-MAD's path was highest, and with springs on any other bond within the adsorbate that was about to part. ", "reaction_energy_eV": {"rev-vdW-DF2": 0.01, "r²SCAN+rVV10": 0.09, "optB88-vdW": 0.08, "RPBE": -0.29, "range": "0.38 eV, 323% of their mean size (0.08 eV without RPBE)", "signs": "differ, but only by RPBE's"}, "in_rev-vdW-DF2": {"apart": {"Ni(acac)2*": "Ni to 4 Al and 1 Ni; C to 1 Al (×3); O to 2 Al (×2); O to 1 Al (×2)", "H*": "H to 1 Al", "Ni(acac)*": "Ni to 4 Al and 1 Ni; O to 1 Al (×2); C to 1 Al (×2)", "Hacac*": "O to 1 Al (×2); C to 1 Al (×2)"}, "at_the_top": {"bonds_to_the_slab_Å": {"Ni1–Al(s)": [2.33, 2.38, 2.39, 2.52], "Ni1–Ni(s)": [2.67], "O7–Al(s)": [1.87], "C8–Al(s)": [2.23], "C10–Al(s)": [2.12], "O15–Al(s)": [1.8], "O21–Al(s)": [1.95], "C22–Al(s)": [2.18], "C24–Al(s)": [2.1], "O29–Al(s)": [1.88], "H30–Al(s)": [1.91, 2.01]}, "own_bonds_Å": {"C2–C6": 1.5, "C6–O7": 1.3, "C6–C8": 1.41, "C8–C10": 1.54, "C10–C11": 1.52, "Ni1–O15": 2.08, "C10–O15": 1.46, "C16–C20": 1.5, "Ni1–O21": 2.18, "C20–O21": 1.31, "C20–C22": 1.43, "C22–C24": 1.55, "C24–C25": 1.51, "C24–O29": 1.49, "O29–H30": 1.16}, "bader_charge_e": -5.2, "bader_charges_e": {"Ni1": -0.77, "C2": 0.01, "C6": 0.68, "O7": -1.32, "C8": -0.43, "C10": -0.08, "C11": 0.04, "O15": -1.28, "C16": 0.01, "C20": 0.67, "O21": -1.28, "C22": -0.46, "C24": -0.15, "C25": 0.04, "O29": -1.18}, "work_function_eV": {"clean": 4.24, "with_it": 3.52}, "d_band_centre_of_the_bonded_atoms_when_clean_eV": -1.97, "largest_move_of_a_slab_atom_Å": 0.25}}, "notes": ["Whatever has over nine atoms other than H is in a wider cell than the rest. Each energy is taken against its own cell's clean slab."], "run_times": ["a search for a fragment's poses with the learned potential PET-MAD (155 atoms): 2,638 s on 16 vCPUs (AMD EPYC).", "a search for a step's saddles with the learned potential PET-MAD, 3 runs (156 atoms): 4,943 to 8,004 s each on 16 vCPUs (AMD EPYC).", "rev-vdW-DF2 search for a saddle and its ends in our DFT code, with the learned potential PET-MAD choosing the steps, 3 runs (156 atoms): 7,524 to 12,854 s each on 16 vCPUs (AMD EPYC, Intel Xeon).", "rev-vdW-DF2 relaxation of a slab in our DFT code (126 atoms): 69 s on 16 vCPUs (Intel Xeon).", "rev-vdW-DF2 single point on a slab in our DFT code, with a search for lower electronic states, 3 runs (126 to 156 atoms): 41 to 1,331 s each on 16 vCPUs (AMD EPYC, Intel Xeon).", "r²SCAN+rVV10 single point on a slab in our DFT code, with a search for lower electronic states, 2 runs (126 to 156 atoms): 311 to 452 s each on 16 vCPUs (Intel Xeon).", "optB88-vdW single point on a slab in our DFT code, with a search for lower electronic states, 2 runs (126 to 156 atoms): 122 to 259 s each on 16 vCPUs (AMD EPYC, Intel Xeon).", "RPBE single point on a slab in our DFT code, with a search for lower electronic states, 2 runs (126 to 156 atoms): 196 to 215 s each on 16 vCPUs (Intel Xeon).", "searches for saddles and their ends with a learned potential, and not DFT (156 atoms): 29 s on one shared H100.", "rev-vdW-DF2 force constants of an adsorbate by finite differences in our DFT code, 5 runs (156 atoms): 758 to 2,117 s each on 16 vCPUs (AMD EPYC, Intel Xeon)."]}